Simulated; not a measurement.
{"material": "amorphous SiO₂/largely crystalline HfO₂ with an oxide layer of 75% Eu and 25% Rb", "family": "dipole layers between amorphous silica and largely crystalline hafnia", "design": {"dopant": "Rb", "codopant": "Eu", "share": 75}, "added_cations_1e14_per_cm2": {"Eu": 5.44, "Rb": 1.81}, "method": "Learned potentials made this structure. NEP89 quenched the two films, and PET-MAD relaxed them, and then, with every mass set to 25 u, melted the middle of the stack at 5000 K, held it at 3200 K for 4.5 ps, cooled it to 1400 K in 9 ps and then to 100 K, and relaxed it. r²SCAN in VASP at 420 eV (PAW, Γ point, dipole correction) then relaxed it for up to 12 steps, towards 0.12 eV/Å. Atoms tagged 0 stayed where the potentials put them, and those tagged 2 moved as one body. A threshold shift is the vacuum step of a blank, which is the same stack with a layer of HfO₂, less this stack's. The learned potential is poor for open 4f shells, so it melted Y in place of Eu, and only the DFT relaxation tells the two apart. There Eu is trivalent, with its 4f electrons held in the core, so their levels are left out of the gap. Our DFT code has no PAW file of Eu, Gd or Yb with 4f in the core, so VASP calculated these cells. The undoped ones are our DFT code's.", "check_against_measurements": "This method missed its check: for six elements, differences between mean shifts were 0.32 V off, where 0.25 was allowed and predicting no change gives 0.44. That supports a large change's direction, and not its size. The other quantities are unchecked. No measured shift was compared for Eu. No measured shift was compared for Rb.", "limits": "There is no silicon channel, gate metal or fixed charge, and the layer was put at the interface by hand. The potentials have no explicit long-range electrostatics. PET-MAD's energies favour large dipoles more than r²SCAN's do, so it probably exaggerates differences between layers. The slab's free faces can set its gap. The melt's height is fixed by an assumed volume for each oxide, which the added thickness mostly repeats.", "note": "This is one small glass. Its step scatters from glass to glass by 0.6 to 1.2 V, depending on the layer, so only the mean of many is a prediction. A state's shares are of its weight inside VASP's PAW spheres, and another division would give other shares.", "zero_of_the_shifts": "The blank only adds HfO₂ to HfO₂, which should shift nothing, yet its vacuum step lies 0.26 ± 0.05 V from that of the stack with no layer, for an unknown cause. So the zero of these shifts is unsure by about that much, and those from the blank were mostly more negative than the measured ones.", "threshold_shift_of_all_cells_V": {"mean": -0.809, "standard_error": 0.083, "cells": 127, "mean_from_the_stack_with_no_layer": -0.547}, "r2SCAN": {"vacuum_step_hafnia_less_silica_eV": -1.044, "slab_gap_eV": 4.259, "highest_filled_state_shares": {"Si": 0.0, "O": 0.89, "Hf": 0.06, "Rb": 0.0, "Eu": 0.04}, "lowest_empty_state_shares": {"Si": 0.0, "O": 0.14, "Hf": 0.85, "Rb": 0.0, "Eu": 0.0}, "threshold_shift_V": -0.735, "largest_force_left_eV_per_angstrom": 0.106, "dopants": {"Eu": {"effective_coordination_number": 5.58, "oxygen_bond_angstrom": 2.308, "share_of_its_oxygens_on_Si": 0.34, "share_of_its_oxygens_on_Hf": 0.69}, "Rb": {"effective_coordination_number": 4.61, "oxygen_bond_angstrom": 2.904, "share_of_its_oxygens_on_Si": 0.5, "share_of_its_oxygens_on_Hf": 0.4}}, "Si_O_Si_bridges": 44, "oxygens_on_one_Si": 8, "O_O_bonds": 0}, "structure_from_the_learned_potentials": {"cell_angstrom": [10.5, 10.5, 29.0], "elements": "Si O O Si O O O O O O O O O O Si O O O O Si O Si O Si O O O Si O O Si O Si Si O O O O O Si O O Si Si Si Si Si O O O O O O Si Si O O O Si Si Si Si O O O O O O Si Si O O O O O Hf O O Hf Hf O O O Hf Hf O Hf O Hf O O Hf O O O O O O O O O O Hf Hf O Hf O Hf Hf Hf O O Hf O O O O O O O O Hf O O O O O O Hf O O Hf O Hf Hf O Hf O Hf Hf Hf O O O O Rb Eu O O O O Eu Eu Rb O Eu O Eu Eu O O O", "tags": "011000001100101101111111010100100110011011101011111001101100001100000110122221121212221222111222221221211121111121112211121121211222111122212122111111111111111111", "positions_angstrom": [[5.218, 5.362, 7.794], [1.117, 6.423, 11.68], [8.461, 3.704, 9.129], [4.324, 3.213, 5.905], [1.137, 1.319, 5.72], [6.629, 0.207, 5.923], [0.399, 10.289, 7.875], [4.559, 6.758, 7.235], [3.118, 4.212, 9.825], [3.16, 0.902, 12.562], [2.836, 3.386, 5.263], [2.194, 7.564, 6.451], [0.804, 8.146, 9.748], [7.838, 1.337, 8.04], [1.897, 3.315, 9.173], [9.555, 6.08, 9.896], [4.456, 1.588, 6.033], [9.047, 9.322, 9.633], [6.707, 6.865, 11.216], [10.131, 1.135, 11.602], [5.649, 5.354, 9.323], [4.449, 9.759, 9.195], [3.572, 0.032, 10.27], [6.476, 2.712, 11.768], [0.028, 6.51, 5.302], [10.066, 2.225, 12.752], [10.154, 7.907, 7.456], [0.035, 7.098, 10.754], [5.563, 3.87, 5.029], [4.366, 4.037, 7.327], [2.459, 0.796, 11.114], [4.326, 9.26, 6.082], [7.028, 4.199, 5.73], [9.637, 4.794, 8.901], [9.468, 7.877, 11.729], [3.38, 8.829, 8.447], [7.637, 2.713, 5.939], [5.493, 8.761, 9.878], [4.837, 2.818, 11.505], [1.472, 2.885, 5.999], [4.596, 5.388, 11.603], [7.124, 9.241, 11.737], [5.883, 8.281, 11.376], [0.607, 7.782, 6.132], [3.715, 3.981, 11.349], [0.201, 0.11, 6.253], [8.664, 9.208, 11.256], [6.965, 4.293, 11.501], [9.124, 10.478, 12.15], [10.34, 7.726, 16.837], [4.64, 8.128, 12.351], [1.792, 2.91, 7.591], [9.182, 0.542, 5.942], [6.066, 5.464, 10.86], [8.238, 2.109, 9.414], [9.522, 5.233, 7.352], [7.024, 1.896, 10.463], [2.062, 2.086, 10.211], [10.381, 8.952, 8.688], [7.81, 1.194, 6.438], [5.103, 0.162, 6.475], [3.623, 8.076, 7.021], [0.536, 4.139, 9.378], [9.614, 1.607, 10.117], [5.194, 0.178, 8.083], [0.514, 9.245, 5.418], [6.644, 5.122, 7.026], [0.252, 3.848, 5.526], [9.777, 5.136, 5.765], [3.107, 1.06, 14.161], [0.98, 0.208, 11.373], [8.309, 4.967, 5.043], [7.269, 1.746, 19.446], [5.394, 8.476, 22.147], [5.395, 5.756, 21.962], [1.897, 7.011, 23.544], [1.896, 5.757, 21.962], [5.156, 2.206, 17.897], [8.895, 5.522, 19.868], [5.392, 1.756, 23.536], [7.089, 9.774, 20.272], [3.642, 0.462, 23.9], [7.498, 10.372, 15.408], [7.143, 9.593, 22.433], [0.144, 4.348, 22.45], [1.891, 3.231, 22.154], [5.578, 5.853, 19.849], [7.141, 2.903, 23.97], [8.891, 1.756, 23.538], [8.894, 3.234, 22.157], [10.247, 1.838, 19.188], [1.206, 0.554, 16.129], [8.916, 9.665, 18.187], [7.143, 8.157, 23.966], [1.887, 0.507, 21.949], [8.898, 5.762, 21.968], [8.891, 0.509, 21.949], [1.896, 8.478, 22.146], [3.524, 4.566, 16.55], [0.142, 2.902, 23.971], [5.392, 0.505, 21.948], [10.224, 10.071, 15.207], [3.644, 4.346, 22.442], [0.378, 8.516, 18.621], [0.146, 4.519, 20.402], [7.052, 3.236, 18.123], [3.646, 8.159, 23.965], [1.671, 5.854, 19.903], [3.622, 3.576, 18.283], [0.186, 3.277, 17.59], [2.049, 2.195, 17.569], [3.634, 4.941, 20.096], [5.395, 7.009, 23.545], [5.587, 10.195, 18.018], [5.01, 7.459, 18.92], [1.447, 10.054, 17.871], [7.141, 0.461, 23.905], [3.647, 5.714, 23.917], [3.709, 10.022, 20.278], [2.027, 7.321, 18.562], [1.711, 1.84, 14.554], [3.645, 9.594, 22.429], [7.164, 4.454, 20.337], [5.599, 4.662, 18.241], [7.145, 5.714, 23.923], [7.29, 2.547, 16.292], [8.895, 8.48, 22.155], [0.096, 9.811, 20.282], [8.879, 0.528, 19.81], [5.394, 3.23, 22.151], [0.152, 5.715, 23.926], [1.891, 1.756, 23.537], [3.658, 2.147, 19.878], [5.184, 0.772, 19.732], [6.605, 8.538, 18.601], [8.893, 4.299, 18.181], [0.146, 9.596, 22.431], [0.139, 0.461, 23.906], [8.897, 7.012, 23.551], [8.78, 9.076, 16.27], [7.144, 4.348, 22.448], [7.252, 7.912, 16.81], [3.642, 2.903, 23.966], [0.149, 8.158, 23.964], [7.439, 6.911, 19.613], [9.507, 4.86, 12.924], [8.74, 1.457, 14.487], [10.347, 6.968, 19.835], [4.272, 2.054, 14.701], [2.976, 10.296, 15.173], [1.658, 4.64, 18.347], [2.55, 3.86, 14.769], [3.0, 6.687, 12.63], [5.731, 5.959, 15.669], [0.657, 4.444, 15.926], [1.701, 6.25, 16.571], [10.118, 1.899, 16.299], [5.682, 0.995, 16.119], [1.886, 0.855, 19.672], [2.648, 6.242, 14.63], [2.695, 4.174, 12.563], [7.049, 2.232, 13.164]]}, "structure_after_r2SCAN": {"cell_angstrom": [10.5, 10.5, 29.0], "elements": "Si O O Si O O O O O O O O O O Si O O O O Si O Si O Si O O O Si O O Si O Si Si O O O O O Si O O Si Si Si Si Si O O O O O O Si Si O O O Si Si Si Si O O O O O O Si Si O O O O O Hf O O Hf Hf O O O Hf Hf O Hf O Hf O O Hf O O O O O O O O O O Hf Hf O Hf O Hf Hf Hf O O Hf O O O O O O O O Hf O O O O O O Hf O O Hf O Hf Hf O Hf O Hf Hf Hf O O O O Rb Eu O O O O Eu Eu Rb O Eu O Eu Eu O O O", "tags": "011000001100101101111111010100100110011011101011111001101100001100000110122221121212221222111222221221211121111121112211121121211222111122212122111111111111111111", "positions_angstrom": [[5.218, 5.362, 7.794], [0.927, 6.348, 11.691], [8.388, 3.74, 9.108], [4.324, 3.213, 5.905], [1.137, 1.319, 5.72], [6.629, 0.207, 5.923], [0.399, 10.289, 7.875], [4.559, 6.758, 7.235], [3.064, 4.397, 9.704], [3.21, 0.871, 12.507], [2.836, 3.386, 5.263], [2.194, 7.564, 6.451], [0.765, 8.132, 9.775], [7.838, 1.337, 8.04], [1.869, 3.413, 9.14], [9.431, 6.122, 9.867], [4.456, 1.588, 6.033], [9.039, 9.352, 9.61], [6.686, 6.922, 11.266], [10.108, 1.26, 11.536], [5.676, 5.409, 9.314], [4.433, 9.78, 9.191], [3.515, 0.098, 10.186], [6.372, 2.758, 11.703], [0.028, 6.51, 5.302], [9.951, 2.406, 12.618], [10.154, 7.907, 7.456], [-0.081, 7.098, 10.75], [5.563, 3.87, 5.029], [4.366, 4.037, 7.327], [2.473, 0.897, 11.075], [4.326, 9.26, 6.082], [7.028, 4.199, 5.73], [9.569, 4.821, 8.903], [9.407, 7.943, 11.728], [3.38, 8.829, 8.447], [7.637, 2.713, 5.939], [5.455, 8.798, 9.922], [4.76, 2.902, 11.331], [1.472, 2.885, 5.999], [4.554, 5.472, 11.546], [7.118, 9.324, 11.74], [5.877, 8.352, 11.42], [0.607, 7.782, 6.132], [3.654, 4.085, 11.224], [0.201, 0.11, 6.253], [8.646, 9.289, 11.232], [6.911, 4.334, 11.506], [9.133, 10.571, 12.094], [10.142, 7.765, 16.709], [4.653, 8.236, 12.42], [1.792, 2.91, 7.591], [9.182, 0.542, 5.942], [6.047, 5.53, 10.861], [8.201, 2.146, 9.39], [9.522, 5.233, 7.352], [6.996, 1.929, 10.442], [2.138, 2.242, 10.229], [10.381, 8.952, 8.688], [7.81, 1.194, 6.438], [5.103, 0.162, 6.475], [3.623, 8.076, 7.021], [0.474, 4.171, 9.357], [9.604, 1.645, 10.029], [5.194, 0.178, 8.083], [0.514, 9.245, 5.418], [6.644, 5.122, 7.026], [0.252, 3.848, 5.526], [9.777, 5.136, 5.765], [3.032, 1.132, 14.082], [0.978, 0.362, 11.338], [8.309, 4.967, 5.043], [7.048, 1.767, 19.317], [5.174, 8.504, 21.97], [5.175, 5.785, 21.785], [1.677, 7.039, 23.367], [1.676, 5.786, 21.785], [4.963, 2.235, 17.737], [8.67, 5.544, 19.706], [5.172, 1.784, 23.358], [6.886, 9.795, 20.116], [3.422, 0.491, 23.723], [7.359, 10.355, 15.226], [6.923, 9.622, 22.256], [-0.076, 4.377, 22.273], [1.671, 3.259, 21.976], [5.368, 5.882, 19.671], [6.921, 2.931, 23.793], [8.671, 1.784, 23.361], [8.674, 3.262, 21.98], [9.982, 1.871, 18.998], [1.074, 0.62, 16.025], [8.707, 9.703, 18.04], [6.923, 8.186, 23.789], [1.667, 0.535, 21.772], [8.678, 5.79, 21.791], [8.671, 0.537, 21.772], [1.676, 8.506, 21.969], [3.297, 4.64, 16.43], [-0.078, 2.93, 23.794], [5.172, 0.533, 21.771], [10.115, 10.1, 15.133], [3.424, 4.374, 22.265], [0.166, 8.558, 18.492], [-0.084, 4.543, 20.236], [6.834, 3.246, 17.989], [3.426, 8.187, 23.788], [1.445, 5.872, 19.748], [3.449, 3.621, 18.126], [-0.031, 3.343, 17.458], [1.856, 2.245, 17.404], [3.423, 4.985, 19.918], [5.175, 7.038, 23.368], [5.417, 10.207, 17.887], [4.834, 7.465, 18.695], [1.254, 10.068, 17.723], [6.921, 0.489, 23.728], [3.427, 5.742, 23.74], [3.516, 10.053, 20.115], [1.817, 7.382, 18.486], [1.555, 1.778, 14.352], [3.425, 9.622, 22.252], [6.94, 4.48, 20.166], [5.394, 4.686, 18.075], [6.925, 5.743, 23.746], [7.164, 2.511, 16.213], [8.675, 8.508, 21.978], [-0.136, 9.836, 20.125], [8.651, 0.55, 19.65], [5.174, 3.258, 21.974], [-0.068, 5.743, 23.748], [1.671, 1.784, 23.36], [3.506, 2.207, 19.722], [4.992, 0.793, 19.574], [6.434, 8.553, 18.447], [8.671, 4.325, 18.025], [-0.074, 9.624, 22.254], [-0.081, 0.489, 23.729], [8.677, 7.041, 23.374], [8.619, 9.1, 16.135], [6.924, 4.376, 22.27], [7.094, 7.943, 16.67], [3.422, 2.932, 23.789], [-0.071, 8.187, 23.787], [7.22, 6.932, 19.473], [9.307, 5.029, 13.086], [8.613, 1.496, 14.374], [10.114, 6.972, 19.631], [4.092, 2.249, 14.582], [3.028, 10.443, 15.192], [1.443, 4.659, 18.204], [2.333, 3.904, 14.605], [2.892, 6.819, 12.491], [5.376, 6.199, 15.533], [0.406, 4.512, 15.788], [1.518, 6.336, 16.436], [10.016, 1.946, 16.162], [5.483, 0.954, 15.942], [1.675, 0.932, 19.519], [2.515, 6.334, 14.484], [2.607, 4.256, 12.407], [6.827, 2.237, 13.123]]}, "run_times": ["melt and quench of 2 cells with the learned potential PET-MAD, 64 runs (162 atoms): 2,958 to 5,435 s each on 4 vCPUs (AMD EPYC, Intel Xeon).", "r²SCAN relaxation in VASP, 127 runs (162 atoms): 1,085 to 6,194 s each on 16 vCPUs (AMD EPYC, Intel Xeon).", "HSE06 single point in VASP, 4 runs (162 atoms): 1,265 to 1,934 s each on 16 vCPUs (AMD EPYC, Intel Xeon)."]}